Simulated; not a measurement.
{"formula": "Ca2NiZn", "space_group": "Amm2", "property": "electric field gradients and quadrupole couplings", "method": {"name": "r²SCAN", "program": "our DFT code", "known_error": "In our tests on 74 crystals, 83 quadrupole couplings of various elements lay typically 10% from the measured ones, and within 25% four times in five, though small ones can be far off."}, "notes": ["The gradients are for atoms at rest. Vzz is the tensor's principal value of largest size. A coupling is the size of eQVzz/h, for the isotope's tabulated quadrupole moment Q (Stone, IAEA, INDC(NDS)-0833, 2021). A site's number counts its element's sites in the structure's order.", "The gradient at Ni is less sure than the known error says. In our repeats of gradients over 0.3 × 10²¹ V/m² that passed our other checks, our DFT code's and VASP's sizes differed by over a quarter at 17 of 48 sites of Ni and 12 of 44 of Ir, against 4% of all others."], "caution": "Some of these results are doubtful; see the notes after them.", "values": {"sites": {"Ca1": {"Vzz_1e21_V_per_m2": -1.07, "asymmetry": 0.83, "isotope": "43Ca", "quadrupole_coupling_size_MHz": 1.06, "highest_NQR_line_MHz": 0.21}, "Ca2": {"Vzz_1e21_V_per_m2": -1.25, "asymmetry": 0.56, "isotope": "43Ca", "quadrupole_coupling_size_MHz": 1.24, "highest_NQR_line_MHz": 0.256}, "Ni": {"Vzz_1e21_V_per_m2": 1.32, "asymmetry": 0.42, "isotope": "61Ni", "quadrupole_coupling_size_MHz": 5.18, "highest_NQR_line_MHz": 2.67}, "Zn": {"Vzz_1e21_V_per_m2": -5.25, "asymmetry": 0.69, "Vzz_axis": "along a", "isotope": "67Zn", "quadrupole_coupling_size_MHz": 15.5, "highest_NQR_line_MHz": 4.31}}}, "structure": {"cell": {"a": 4.181, "b": 4.248, "c": 10.748}, "sites": [["Ca", "2a", 0, 0, 0], ["Ca", "2b", 0.5, 0, 0.2847], ["Ni", "2a", 0, 0, 0.6944], ["Zn", "2b", 0.5, 0, 0.5872]], "relaxed_in": "r²SCAN", "starting_structure": "a calculated one from the Alexandria database"}, "ground_state": {"method": "r²SCAN", "program": "our DFT code", "energy_above_hull_meV_per_atom": 23, "magnetic_order": "none"}, "notes_on_the_results": {"notes": ["At Ca1, Ca2 and Ni, a coarser mesh of k-points may change the gradient by up to a quarter, or by 0.04 × 10²¹ V/m² where it is small.", "Where the asymmetry is near 1, Vzz's sign and axis say little."]}, "run_times": {"this_property": ["Our DFT code, r²SCAN single point with electric field gradients, 2 runs (4 atoms): 29 s (4,000 k-points) and 47 s (10,880 k-points) on 16 vCPUs (Intel Xeon)."]}}